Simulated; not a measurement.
{"series": "Films of RhAl (CsCl type) with diffuse faces", "what_changes": "the face and the current's direction", "about": "These values are gathered from the members' own records, and the series may have further members that aren't given here. A pair of members is compared in the methods that have both. The methods disagree on it if two put it in opposite orders, each by more than any stated margin, and it's otherwise too close to tell if one is within that margin. Signs are counted likewise. A percentage is null where the mean size is within the margin. Agreement between methods doesn't show that they're right.", "quantities": [{"quantity": "the resistivity at 10 nm and 295 K, in µΩ cm", "methods_and_checks": ["Plane-wave PAW DFT, on perfect crystals, each at its functional's own 0 K lattice. Each film or square line is a flawless single crystal at 295 K, with the bulk's bands, and with walls that are assumed to scatter every electron diffusely. Grain boundaries, liners, surface states and confinement are left out, so the narrowest widths only show that model's limit. It's solved in the relaxation-time approximation, in which each state takes the transport time of the nearest patch of the Fermi surface in the bulk's full Boltzmann solution for scattering by phonons. A mean is over 192 evenly spread orientations, as for long grains in series. This model passed its lab check on elemental metals' films. With diffuse faces the main method differed from 16 measured rises in resistivity of thin single-crystal films, of 6 elemental metals and nearly all from one laboratory, by 39% on average (12 too low), where our limit for passing is 50%, and gave about half of the one magnet's. It differed from 12 less certain values by a factor of 1.5 on average. An earlier study of this model missed a stricter limit on more films. Lines are unchecked. No compound has a firm check. The indices count a conventional cell whose a, b and c are 2.98, 2.98 and 2.98 Å."], "members": [{"member": "(001), with the current along [100]", "r²SCAN": 19.4, "PBEsol": 19.3, "RPBE": 20.3, "r²SCAN with spin–orbit coupling": 19.0}, {"member": "(001), with the current at right angles to [100]", "r²SCAN": 19.4, "PBEsol": 19.3, "RPBE": 20.3, "r²SCAN with spin–orbit coupling": 19.0}, {"member": "(110), with the current along [001]", "r²SCAN": 11.5, "PBEsol": 11.6, "RPBE": 12.6, "r²SCAN with spin–orbit coupling": 11.6}, {"member": "(110), with the current at right angles to [001]", "r²SCAN": 9.36, "PBEsol": 9.5, "RPBE": 10.3, "r²SCAN with spin–orbit coupling": 9.59}, {"member": "(111), with the current along [10-1]", "r²SCAN": 11.8, "PBEsol": 11.9, "RPBE": 12.7, "r²SCAN with spin–orbit coupling": 12.1}, {"member": "(111), with the current at right angles to [10-1]", "r²SCAN": 11.8, "PBEsol": 11.9, "RPBE": 12.7, "r²SCAN with spin–orbit coupling": 12.1}], "agreement": {"margin": 0.1, "all methods": {"on_each_member's_sign": {"agree": 6, "disagree": 0}, "on_each_pair's_order": {"agree": 11, "disagree": 0, "too_close_to_tell": 4}}, "PBEsol against r²SCAN": {"on_each_member's_sign": {"agree": 6, "disagree": 0}, "on_each_pair's_order": {"agree": 13, "disagree": 0, "too_close_to_tell": 2}, "mean_difference": 0.04, "mean_absolute_difference_as_percent_of_the_mean_size": 0.8, "mean_absolute_difference_in_changes_between_members_as_percent_of_their_mean_size": 2.4}, "RPBE against r²SCAN": {"on_each_member's_sign": {"agree": 6, "disagree": 0}, "on_each_pair's_order": {"agree": 11, "disagree": 0, "too_close_to_tell": 4}, "mean_difference": 0.94, "mean_absolute_difference_as_percent_of_the_mean_size": 6.8, "mean_absolute_difference_in_changes_between_members_as_percent_of_their_mean_size": 1.5}, "r²SCAN with spin–orbit coupling against r²SCAN": {"on_each_member's_sign": {"agree": 6, "disagree": 0}, "on_each_pair's_order": {"agree": 13, "disagree": 0, "too_close_to_tell": 2}, "mean_difference": 0.0217, "mean_absolute_difference_as_percent_of_the_mean_size": 2.1, "mean_absolute_difference_in_changes_between_members_as_percent_of_their_mean_size": 7.8}}}]}